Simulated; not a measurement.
{"formula": "Sr2Ag4BiSb3", "space_group": "P-4m2", "property": "Mössbauer parameters", "of": {"nucleus": "121Sb"}, "method": {"name": "r²SCAN+rVV10", "program": "dft", "known_error": "In our tests its isomer shifts missed 16 measured ones by 0.5 mm/s on average, and its quadrupole couplings missed 83 measured ones of various elements, three of them Sb's, by 10% in the median."}, "notes": ["The parameters are for atoms at rest. Velocities are for the γ ray of 37.13 keV. The coupling is eQVzz, for the ground level's tabulated quadrupole moment Q of −543 mb (Stone, IAEA, INDC(NDS)-0833, 2021). A site's number counts its element's sites in the structure's order.", "The isomer shift is against InSb, from the density at the nucleus by a straight line that is fitted to the measured shifts of 16 sites. In our tests that line put InSb itself at +0.47 mm/s, and not at zero. How well it ranks similar crystals hasn't been tested.", "Spin–orbit coupling is left out, which can move the gradients at and beside Bi and Sb. In our tests it moved some heavy elements' by next to nothing, and Bi's in Bi₂Se₃ by over half."], "values": {"sites": {"Sb1": {"isomer_shift_mm_per_s": -1.91, "quadrupole_coupling_mm_per_s": 8.72, "Vzz_1e21_V_per_m2": -19.9, "asymmetry": 0, "Vzz_axis": "along c"}, "Sb2": {"isomer_shift_mm_per_s": 1.44, "quadrupole_coupling_mm_per_s": -2.22, "Vzz_1e21_V_per_m2": 5.05, "asymmetry": 0.13, "Vzz_axis": "along c (towards a neighbouring Ag)"}}, "mean_isomer_shift_mm_per_s": 0.33}, "structure": {"cell": {"a": 4.669, "c": 12.035}, "sites": [["Sr", "2g", 0, 0.5, 0.2319], ["Ag", "1a", 0, 0, 0], ["Ag", "1b", 0.5, 0.5, 0], ["Ag", "2g", 0, 0.5, 0.6443], ["Bi", "1c", 0.5, 0.5, 0.5], ["Sb", "1d", 0, 0, 0.5], ["Sb", "2g", 0, 0.5, 0.8655]], "relaxed_in": "r²SCAN+rVV10", "starting_structure": "a calculated one from the Alexandria database"}, "ground_state": {"method": "r²SCAN+rVV10", "program": "dft", "energy_above_hull_meV_per_atom": 47, "magnetic_order": "none"}, "notes_on_the_results": {"notes": ["By Löwdin's projections, Sb1's valence shell holds 1.77 s and 3.62 p electrons, of which the p orbital along the axis of Vzz holds 1.40 electrons, and the two across it 1.11 each on average; Sb2's valence shell holds 1.57 s and 4.09 p electrons, of which the p orbital along the axis of Vzz holds 1.33 electrons, and the two across it 1.38 each on average. These counts move charge from anions to cations, so they compare only between sites with like neighbours, and to about 0.03 electron. In our tests such counts followed large changes of a gradient, but not always those of about 10%. In a few test crystals an s electron was worth about −19 mm/s of shift, and a p electron +1."]}, "run_times": {"this_property": ["r²SCAN+rVV10 single point with electric field gradients, 2 runs (10 atoms): 21 s (726 k-points) and 37 s (1,568 k-points) on 16 vCPUs (AMD EPYC).", "r²SCAN+rVV10 single point (10 atoms, 324 k-points): 53 s on 4 vCPUs (AMD EPYC).", "Together these used 19 vCPU-minutes."]}}